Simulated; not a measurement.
{"formula": "Sc5SnSi2", "space_group": "I4/mcm", "property": "plasma frequency and Fermi velocity", "method": {"name": "r²SCAN", "program": "The DFT code and BoltzTraP2 26.3.1", "known_error": "In our tests on 28 metals, its plasma frequencies missed the measured ones by 13% in the median and were mostly too high, most of all in the magnets Fe and FeSn, at 1.7 and 2.6 times the measured."}, "notes": ["BoltzTraP2 interpolated the bands from 1183 irreducible k-points. The sums over the Fermi surface are at 300 K, without spin–orbit coupling. The plasma frequency is Drude's, unscreened. All electrons are taken to have one mean free path λ, which isn't calculated. Correlations that make electrons heavier are left out.", "These are the figures of the magnetic order that is given, and can change much with that order."], "caution": "The crystal's structure or ground state is in some doubt; see the notes after the results.", "values": {"plasma_frequency_eV": 1.88, "rms_fermi_velocity_1e5_m_per_s": 1.71, "resistivity_times_mean_free_path_1e-16_ohm_m2": 27.2, "lowest_plasma_frequency_eV": 1.83, "highest_plasma_frequency_eV": 1.91, "resistivity_times_mean_free_path_along_best_axis_1e-16_ohm_m2": 26.5, "resistivity_times_mean_free_path_along_worst_axis_1e-16_ohm_m2": 27.5, "spin_polarisation_of_current_percent": 18}, "structure": {"cell": {"a": 7.236, "c": 12.795}, "sites": [["Sc", "4c", 0, 0, 0], ["Sc", "16l", 0.1621, 0.6621, 0.1405], ["Sn", "4a", 0, 0, 0.25], ["Si", "8h", 0.3656, 0.8656, 0]], "relaxed_in": "r²SCAN", "starting_structure": "a calculated one from the Alexandria database"}, "ground_state": {"method": "r²SCAN", "program": "dft", "energy_above_hull_meV_per_atom": 30, "magnetic_order": "ferromagnetic"}, "notes_on_the_results": {"notes": ["The plasma frequency is 1.91 eV in the ab plane and 1.83 along c, with a root mean square of 1.88.", "The resistivity times λ is 27.5 × 10⁻¹⁶ Ω m² in the ab plane and 26.5 along c, with a harmonic mean of 27.2.", "The mean plasma frequency is 1.45 eV for the majority spin and 1.21 eV for the minority spin, which add in squares. In these sums the two spins have 0.80 and 0.17 states per eV and atom, with root-mean-square velocities of 1.44 and 2.64 × 10⁵ m/s. With one relaxation time, the current's spin polarisation is 18%, in favour of the majority spin.", "The remaining notes are on the crystal's structure and ground state.", "DFT often gives a metal weak moments that the real one lacks, so this one's may not be real."]}, "run_times": {"this_property": ["r²SCAN single point with band energies, 10 runs (16 atoms, 245 k-points, spin-polarised): from 33 s (bands at 30 k-points) to 1.8 min (bands at 591 k-points) on 16 vCPUs, summing to 14 min.", "BoltzTraP2, band interpolation and Boltzmann transport, 5 runs (16 atoms): from 6 s (19 bands, 30 irreducible k-points) to 18 s (20 bands, 1,183 irreducible k-points) on 4 vCPUs (AMD EPYC), summing to 45 s.", "Together these used 3.7 vCPU-hours."]}}